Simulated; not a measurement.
{"formula": "Mg2GeO4", "space_group": "Pnma", "property": "infrared spectrum", "method": {"name": "r²SCAN, from the harmonic vibrations at Γ and the Born charges", "program": "dft", "known_error": "In our tests of r²SCAN on 200 measured infrared and Raman lines of 41 crystals, half of the frequencies were within 1.6% and nine in ten within 7%, soft ones worst, but no intensity was compared with a measurement."}, "notes": ["By symmetry, the optical modes are 11Ag + 7B1g + 11B2g + 7B3g, seen in Raman spectra alone; 13B1u + 9B2u + 13B3u, seen in infrared spectra alone; and 10Au, seen in neither.", "The lines are at their harmonic, transverse frequencies. Stability away from Γ wasn't calculated. Only some are described one by one, mostly the strongest. Intensities are areas, averaged over directions and for a mole of the formula as it's written. A relative one has the largest as 100, and is null where symmetry forbids the line. Brackets give the direction of the field that is absorbed. Only the main shares of the kinetic energy are given.", "The remaining notes are on the crystal's structure and ground state.", "A real form can lie above another if it is made at high pressure or temperature. DFT can also misrank two forms, as r²SCAN puts rutile above anatase, and hcp Co above bcc.", "The gap in r²SCAN is typically 20 to 30% too narrow, by our tests."], "caution": "Some of these results are doubtful; see the notes after them.", "values": {"infrared_active_lines": 35, "strongest_line_cm-1": 355, "its_intensity_km_per_mol": 509, "total_intensity_km_per_mol": 3773, "highest_polar_longitudinal_frequency_cm-1": 869, "lines": [{"frequency_cm-1": 78, "symmetry": "Au", "relative_intensity": null, "raman_active": false, "kinetic_energy": "Ge 47%, O 29%, Mg 24%", "motion": "shifts GeO₄ groups"}, {"frequency_cm-1": 355, "symmetry": "B3u (∥ a)", "relative_intensity": 100, "raman_active": false, "kinetic_energy": "Mg 56%, O 43%", "motion": "stretches Mg–O"}, {"frequency_cm-1": 389, "symmetry": "B2u (∥ b)", "relative_intensity": 88, "raman_active": false, "kinetic_energy": "O 70%, Mg 30%", "motion": "stretches Mg–O"}, {"frequency_cm-1": 390, "symmetry": "B1u (∥ c)", "relative_intensity": 78, "raman_active": false, "kinetic_energy": "Mg 51%, O 47%", "motion": "stretches Mg–O"}, {"frequency_cm-1": 441, "symmetry": "B2u (∥ b)", "relative_intensity": 30, "raman_active": false, "kinetic_energy": "O 77%, Mg 22%", "motion": "stretches Mg–O"}, {"frequency_cm-1": 479, "symmetry": "B1u (∥ c)", "relative_intensity": 63, "raman_active": false, "kinetic_energy": "O 69%, Ge 21%", "motion": "bends GeO₄ groups"}, {"frequency_cm-1": 702, "symmetry": "B3u (∥ a)", "relative_intensity": 65, "raman_active": false, "kinetic_energy": "O 85%", "motion": "stretches Ge–O antisymmetrically"}, {"frequency_cm-1": 702, "symmetry": "B2u (∥ b)", "relative_intensity": 85, "raman_active": false, "kinetic_energy": "O 84%, Ge 15%", "motion": "stretches Ge–O antisymmetrically"}, {"frequency_cm-1": 795, "symmetry": "B1u (∥ c)", "relative_intensity": 65, "raman_active": false, "kinetic_energy": "O 83%, Ge 16%", "motion": "stretches Ge–O antisymmetrically"}, {"frequency_cm-1": 802, "symmetry": "B2g", "relative_intensity": null, "raman_active": true, "kinetic_energy": "O 84%, Ge 15%", "motion": "stretches Ge–O antisymmetrically"}], "all_absorbing_lines_cm-1": [118, 164, 179, 233, 237, 262, 269, 277, 281, 286, 293, 355, 357, 376, 384, 388, 389, 390, 415, 428, 441, 446, 455, 456, 479, 479, 501, 519, 702, 702, 755, 763, 776, 795, 797], "their_relative_intensities": [0, 0, 0, 0, 0, 16, 5, 10, 6, 6, 0, 100, 4, 18, 17, 4, 88, 78, 18, 1, 30, 21, 16, 7, 1, 63, 3, 0, 65, 85, 1, 1, 9, 65, 1]}, "structure": {"cell": {"a": 10.293, "b": 6.023, "c": 4.913}, "sites": [["Mg", "4a", 0, 0, 0], ["Mg", "4c", 0.2243, 0.25, 0.4928], ["Ge", "4c", 0.4053, 0.25, 0.9356], ["O", "4c", 0.06, 0.25, 0.7292], ["O", "4c", 0.4082, 0.25, 0.2883], ["O", "8d", 0.1647, 0.521, 0.2661]], "relaxed_in": "r²SCAN", "starting_structure": "a calculated one from the Materials Project"}, "ground_state": {"method": "r²SCAN", "program": "dft", "energy_above_hull_meV_per_atom": 18, "magnetic_order": "none"}, "notes_on_the_results": {"notes": ["The second strongest line, at 389 cm⁻¹, is 88% as strong as the strongest, so a small error could make them change places.", "The Born charges, as means over directions and each element's atoms, are 2.07 for Mg, 2.95 for Ge and −1.77 for O.", "The remaining notes are on the crystal's structure and ground state.", "The crystal lies 18 meV per atom above another structure of this formula, a measured one (COD 9010486) in space group Fd-3m."]}, "run_times": {"this_property": ["r²SCAN DFPT Γ-point phonons, permittivity and Born charges with their ground state (28 atoms, 36 k-points, 144-point k-mesh for the field's response in a reduced basis): 5.9 min on 16 vCPUs (AMD EPYC)."]}}